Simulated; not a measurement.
{"formula": "Rb2PuBr2Cl4", "space_group": "C2/m", "property": "refractive index and optical absorption", "method": {"name": "r²SCAN+rVV10 by independent particles, moved to HSE06's gap, without excitons, local fields, phonons or spin–orbit coupling", "program": "dft", "known_error": "We have no test on magnets, and in our tests on 54 other crystals with direct gaps over 1.2 eV, it missed the refractive index measured below the gap by 3% on average."}, "notes": ["Spin–orbit coupling, which is left out, splits a partly filled f shell, and may change the gap and this spectrum markedly.", "The onsets share the error of HSE06's gap. We have no test on such magnets, and in our tests on four magnetic dioxides of actinides HSE06 missed the measured gap by 0.3 eV on average.", "The remaining notes are on the crystal's structure and ground state.", "A partly filled 5f shell has several states in r²SCAN, and a calculation can end in one that is up to 0.1 eV per atom above the lowest, with another gap and another ranking of the magnetic orders. An order of the 5f electrons can distort a crystal far more here than it really does: in our tests it strained a cubic one by 3.5%.", "r²SCAN puts the filled 5f levels of plutonium too high and the empty ones too low, so the real gap may be much wider than r²SCAN's, as it was by 1.5 to 2 eV in our tests of three dioxides.", "r²SCAN+rVV10 can choose the wrong magnetic order, or give one to a crystal that really has none."], "caution": "Some of these results are doubtful; see the notes after them.", "values": {"refractive_index_at_long_wavelengths": 1.77, "electronic_permittivity": 3.13, "refractive_index_at_589_nm": 1.82, "refractive_index_at_589_nm_by_polarisation": {"along b": 1.78, "at 21° from c": 1.8, "at 54° from a": 1.87}, "birefringence_at_long_wavelengths": 0.066, "birefringence_at_589_nm": 0.089, "abbe_number": 17, "onset_of_direct_absorption_at_1_per_μm_eV": 2.75, "onset_above_band_gap_eV": 0.1, "onset_of_direct_absorption_at_10_per_μm_eV": 4.15, "direct_absorption_at_589_nm_per_μm": 0, "efficiency_of_an_ideal_solar_cell_0.5_μm_thick_by_direct_absorption_percent": 5.1}, "structure": {"cell": {"a": 12.752, "b": 7.245, "c": 7.432, "beta": 123.27}, "sites": [["Rb", "4i", 0.2405, 0, 0.7173], ["Pu", "2a", 0, 0, 0], ["Br", "4i", 0.2571, 0, 0.2045], ["Cl", "8j", 0.0278, 0.2471, 0.2745]], "relaxed_in": "r²SCAN+rVV10", "starting_structure": "a calculated one from the Alexandria database"}, "ground_state": {"method": "r²SCAN+rVV10", "program": "dft", "energy_above_hull_meV_per_atom": 1, "magnetic_order": "antiferromagnetic", "kind_of_order_is_decided_in_this_method": false}, "notes_on_the_results": {"notes": ["Every transition is moved up by 1.59 eV, which makes the least direct gap 2.75 eV, as in HSE06. The band gap in HSE06 is 2.65 eV, and without phonons nothing is absorbed between the two.", "The transition across r²SCAN+rVV10's least direct gap is forbidden or nearly so: its Kane energy 2|p|²/m is under 0.01 eV. No transition at that point up to 3.0 eV higher has a mean Kane energy of 1 eV.", "Some polarisation reaches 1 per μm at 2.75 eV, and at 3.51 eV all of them do, a spread of 0.76 eV. The first polarisation lies at 53° from c and the last perpendicular to the ab plane, 21° apart. In between, the strongest absorption falls back to 0.09 per μm, at 2.98 eV.", "Up to 10 eV, the mean ε₂, smoothed by 0.1 eV, has peaks of 0.81 at 4.2 eV, 1.5 at 6.0 eV and 2.5 at 7.1 eV.", "Sunlight (AM1.5G) offers 4.5 mA/cm² above the band gap of 2.65 eV, of which a film 500 nm thick on a mirror, with no reflection at its front, absorbs 2.4 by direct transitions. With only the radiative loss of a perfect absorber with that gap, a film's efficiency would be 5.1%. That is as uncertain as the absorption near the edge.", "The shift exceeds the gap that it corrects, so the strength of the absorption near the edge is uncertain. Where that absorption is strong, the index is uncertain too, even at long wavelengths. In a magnet one shift for all transitions is crude, and those within an ion's own shell, which colour many such crystals, are missing. With Pu, spin–orbit coupling could lower the edge by anything from almost nothing to about 1.2 eV, and no value from this spectrum is corrected for that. If p, d or f levels of Pu form a band edge, spin–orbit coupling mixes them, which can brighten a weak or forbidden transition, though not one that parity forbids, and can shrink the spread between polarisations. r²SCAN+rVV10 misplaces the f levels of Pu, so the transitions from or to them are unreliable.", "The remaining notes are on the crystal's structure and ground state.", "The crystal's relaxation began in space group I4/mmm with 9 atoms in the primitive cell, and didn't keep that symmetry.", "The ground state's moments on plutonium are the spins alone, without the orbital moments that spin–orbit coupling brings. The real moments on plutonium, and their order, may be quite different, or they may vanish.", "The magnetic order is undecided, since the lowest states are too close to rank with confidence."]}, "run_times": {"this_property": ["HSE06 single point with band energies (18 atoms, 15 k-points, bands at 7 k-points, spin-polarised): 15 min on 16 vCPUs (Intel Xeon).", "HSE06 single point with band energies (18 atoms, 15 k-points, bands at 7 k-points, spin-polarised): 5.5 min on 32 vCPUs (AMD EPYC).", "PBEsol+U single point, 2 runs (18 atoms, 4 k-points, spin-polarised): 14 to 18 s each on 4 vCPUs (Intel Xeon).", "PBEsol+U search for the lowest filling of the orbitals (18 atoms, 4 k-points, spin-polarised, light settings): 68 s on 4 vCPUs (Intel Xeon).", "r²SCAN+rVV10 single point with independent-particle optics, 2 runs (18 atoms, 72 k-points, spin-polarised): 2.5 min (1 k-point for the optics, 54 empty bands) and 17 min (124 empty bands, k·p interpolation between the k-points) on 16 vCPUs (Intel Xeon).", "Together these used 12 vCPU-hours."]}}